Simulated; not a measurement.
{"formula": "Cs2MgPd3F12", "space_group": "R-3m", "property": "relaxed structure and formation energy", "method": {"name": "r²SCAN", "program": "dft", "known_error": "On oxides and halides in our tests, it missed measured formation enthalpies by 0.07 eV per atom and volumes by 1% on average. Its competing phases and elements may have used any of our builds. Put on one zero, their energies agreed within 0.13 meV per atom in nine of ten, but about one magnetic run in fifty ended in another state."}, "notes": ["A learned potential took the relaxation's first steps, and DFT finished it. No distortion of lower symmetry was looked for, except any that an order of spins or orbitals brings, so the crystal may be unstable against one.", "The hull is built from a list of measured and predicted phases of these elements, in the same method. Most of those were relaxed by a learned potential and then loosely by DFT, which in a few left the potential's cell as it was.", "In our tests the cohesive energies of 22 transition metals missed by 0.4 eV per atom on average, and a compound carries its elements' errors in proportion.", "A label such as F1 counts that element's sites, in the structure's order.", "The formation energy is relative to bcc Cs, hcp Mg, fcc Pd (ferromagnetic in r²SCAN, unlike the real metal; the moments lower that metal by about 10 meV per Pd atom) and F₂ molecules.", "Our list of phases has no other structure of this formula, so none was compared.", "Without a U, r²SCAN can turn an insulating oxide or halide with moments into a metal.", "r²SCAN can give a metal moments that are too large, or that the real one lacks, and can choose the wrong order."], "caution": "Some of these results are doubtful; see the notes after them.", "values": {"formation_energy_eV_per_atom": -2.258, "energy_above_hull_meV_per_atom": 31, "cohesive_energy_eV_per_atom": 3.7, "band_gap_eV": 0.0, "states_at_fermi_level_per_eV_per_atom": 0.06, "unenhanced_sommerfeld_coefficient_mJ_per_K2_per_mol_of_atoms": 0.15, "density_g_per_cm3": 4.6, "volume_Å3_per_atom": 16.79, "magnetic_order": "antiferromagnetic", "kind_of_order_is_decided_in_this_method": false, "net_moment_μB_per_formula_unit": 0.0, "dimensions_of_bonding": 3, "is_polar": false, "nearest_neighbours_Å": {"Mg–F": 1.97, "Pd–F": 2.0, "Cs–F": 3.21}, "neighbours": {"Cs": "9 F (3 at 3.21, 3 at 3.25 and 3 at 3.50 Å) [9 more F at 3.89 to 3.96 Å]", "Mg": "6 F at 1.97 Å [MgF₆ octahedron, angles 86 to 94°]", "Pd": "6 F (2 at 2.00 and 4 at 2.09 Å) [PdF₆ octahedron, angles 86 to 94°]", "F1": "2 Pd at 2.09 Å (133° apart) and 2 Cs at 3.25 and 3.50 Å", "F2": "1 Mg at 1.97 Å, 1 Pd at 2.00 Å and 1 Cs at 3.21 Å"}, "shortest_distances_of_other_pairs_Å": {"Mg–Pd": 3.71, "Pd–Pd": 3.83}, "lowest_mixture_of_other_formulas": [{"formula": "Cs2PdF6", "space_group": "Fm-3m", "share_of_atoms": 0.5, "formation_energy_eV_per_atom": -2.358, "structure_is_from": "the Materials Project"}, {"formula": "PdF2", "space_group": "Pa-3", "share_of_atoms": 0.333, "formation_energy_eV_per_atom": -1.412, "structure_is_from": "the Materials Project"}, {"formula": "MgF2", "space_group": "P4_2/mnm", "share_of_atoms": 0.167, "formation_energy_eV_per_atom": -3.835, "structure_is_from": "the Materials Project"}], "energy_above_that_mixture_meV_per_atom": 31}, "structure": {"cell": {"a": 7.657, "c": 17.861}, "sites": [["Cs", "6c", 0, 0, 0.3665], ["Mg", "3a", 0, 0, 0], ["Pd", "9d", 0.5, 0, 0.5], ["F", "18h", 0.1318, 0.8682, 0.1966], ["F", "18h", 0.1257, 0.8743, 0.941]], "relaxed_in": "r²SCAN", "before_relaxation": {"source": "a calculated one from the Alexandria database", "space_group": "R-3m", "cell": {"a": 7.887, "c": 17.831}, "sites": [["Cs", "6c", 0, 0, 0.3657], ["Mg", "3a", 0, 0, 0], ["Pd", "9d", 0.5, 0, 0.5], ["F", "18h", 0.1257, 0.8743, 0.1931], ["F", "18h", 0.1263, 0.8737, 0.9419]]}}, "notes_on_the_results": {"notes": ["The states at the Fermi level are averaged over about 0.1 eV. Its bands overlap so little that this average may be what gives it most of them, so they and the Sommerfeld coefficient are only rough.", "Through its 6 F, Mg shares corners with 6 Pd. Through its 6 F, Pd shares corners with 2 Mg and 4 Pd (Pd–F–Pd 133°). That count leaves out Cs.", "The PdF₂ in the mixture lies 2 meV per atom below its usual form, which is in space group P4_2/mnm (COD 2310524).", "The magnetic order is undecided, since the lowest states are too close to rank with confidence.", "In its magnetic order, a distortion strains the crystal by up to 1.9% and shifts atoms by up to 0.09 Å, which is averaged out in the structure that is given. Before that averaging, 2/3 of Pd has 6 F (2 at 2.03, 2 at 2.04 and 2 at 2.15 Å) and 1/3 has 6 F (2 at 1.93 and 4 at 2.07 Å).", "Any gap is under 0.05 eV, as the valence and conduction bands touch or nearly do. They are at most 0.01 eV apart."]}, "run_times": {"relaxation_and_ground_state": ["The learned potential PET-MAD, first guess at the structure, which DFT may not use (18 atoms): 22 s on 4 vCPUs (Intel Xeon).", "r²SCAN single point, 3 runs (18 atoms): from 13 s (3×3×3 k-mesh, spin-polarised) to 24 s (98 k-points, spin-polarised, light settings) on 4 vCPUs (Intel Xeon), summing to 51 s.", "r²SCAN single point, 11 runs (spin-polarised): from 6 s (18 atoms, 128 k-points, light settings) to 86 s (18 atoms, 400 k-points) on 16 vCPUs, summing to 5.7 min.", "r²SCAN relaxation, 4 runs (spin-polarised): from 20 s (18 atoms, 5×5×5 k-mesh, 5 steps) to 69 s (36 atoms, 64 k-points, 9 steps) on 16 vCPUs (Intel Xeon), summing to 2.8 min.", "r²SCAN single point with band energies, 3 runs (36 atoms, 200 k-points, spin-polarised): from 45 s (bands at 36 k-points) to 3.1 min (bands at 148 k-points) on 16 vCPUs, summing to 6.2 min.", "Together these used 4.0 vCPU-hours."]}}